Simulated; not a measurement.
{"formula": "PdGeO4", "space_group": "C2/m", "property": "band gap under pressure", "method": {"name": "r²SCAN+rVV10, from cells of slightly less and more volume with the shape and atoms relaxed, at 0 K", "program": "dft", "known_error": "In our tests of r²SCAN on nine mostly stiff crystals without moments, the gap's dE/d ln V was on average 1.0 eV from the measured one and its dE/dP 7 meV per GPa, though a soft crystal's error per GPa can be many times that."}, "notes": ["Its molecules, chains or layers are only weakly bound to one another, so the modulus, and any slope per GPa, is rough.", "The remaining notes are on the crystal's structure and ground state.", "In our tests on compounds of Rh, Ir, Pd, Pt or Au with oxygen or a halogen, the gap in r²SCAN+rVV10 was typically 30 to 50% narrower than HSE06's, which may itself be too wide."], "caution": "Some of these results are doubtful; see the notes after them.", "values": {"gap_slope_with_pressure_meV_per_GPa": 13.0, "gap_slope_with_log_volume_eV": -0.64, "least_direct_gap_slope_with_log_volume_eV": -0.93, "hydrostatic_bulk_modulus_GPa": 49.1}, "structure": {"cell": {"a": 8.943, "b": 2.937, "c": 5.132, "beta": 101}, "sites": [["Pd", "2a", 0, 0, 0], ["Ge", "2d", 0, 0.5, 0.5], ["O", "4i", 0.1097, 0, 0.3792], ["O", "4i", 0.3891, 0, 0.1441]], "relaxed_in": "r²SCAN+rVV10", "starting_structure": "a calculated one from the Alexandria database"}, "ground_state": {"method": "r²SCAN+rVV10", "program": "dft", "energy_above_hull_meV_per_atom": 95, "band_gap_eV": 1.83, "magnetic_order": "none"}, "notes_on_the_results": {"notes": ["With 2% less and more volume (steps of 0.02 in ln V), and the shape and atoms relaxed, the pressure changes by +1.11 and −0.85 GPa, which is a bulk modulus of 49.1 GPa. Each 1% of volume changes a by 0.88%, b by 0.05% and c by 0.05%, and the angles too.", "The r²SCAN+rVV10 gap changes by +14 meV when squeezed and by −12 meV when stretched, so dE/d ln V is −0.64 eV and dE/dP is 13.0 meV per GPa.", "The least direct gap changes by +21 meV when squeezed and by −17 meV when stretched, so its dE/d ln V is −0.93 eV and its dE/dP is 19.0 meV per GPa.", "A slope of under 1 eV in the volume is within the method's error, so even its sign is unsure."]}, "run_times": {"this_property": ["r²SCAN+rVV10 relaxation in a fixed cell, 7 runs (6 atoms, 648 k-points): from 5 s to 11 s (both of those: 4 steps) on 16 vCPUs, summing to 56 s.", "r²SCAN+rVV10 single point with band energies, 3 runs (6 atoms, bands at 88 k-points): from 5 s to 6 s (both of those: 128 k-points) on 4 vCPUs (Intel Xeon), summing to 17 s.", "Together these used 16 vCPU-minutes."]}}